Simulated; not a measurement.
{"formula": "Sr2GdO4", "space_group": "Pbam", "property": "electric field gradients and quadrupole couplings", "method": {"name": "r²SCAN", "program": "dft", "known_error": "In our tests on 74 crystals, none a known magnet or with a U, 83 quadrupole couplings lay typically 10% from the measured ones, but small ones can be far off, and in four salts with nearly degenerate d orbitals Fe's Mössbauer splittings were mostly 1.6 to 3 times too large."}, "notes": ["The gradients are for atoms at rest. Vzz is the tensor's principal value of largest size. A coupling is the size of eQVzz/h, for the isotope's tabulated quadrupole moment Q (Stone, IAEA, INDC(NDS)-0833, 2021). A site's number counts its element's sites in the structure's order.", "Spin–orbit coupling is left out, which can move the gradients at and beside Gd. In our tests it moved some heavy elements' by next to nothing, and Bi's in Bi₂Se₃ by over half.", "The gradient at Gd is less sure than the known error says: in our tests on three metals, Gd's was 0.4 to 1.6 times the measured one.", "The gradients are those of the magnetic state, whose order, uneven filling of the orbitals or slight distortion can give a site a gradient or an asymmetry that the structure's symmetry forbids. Where it makes a site's atoms differ, the largest is given. An NQR line leaves out the hyperfine field of that order, which would split it.", "The remaining notes are on the crystal's structure and ground state.", "Without a U, r²SCAN can turn an insulating oxide or halide with moments into a metal.", "r²SCAN can give a metal moments that are too large, or that the real one lacks, and can choose the wrong order."], "caution": "Some of these results are doubtful; see the notes after them.", "values": {"sites": {"Sr": {"Vzz_1e21_V_per_m2": -5.58, "asymmetry": 0.02, "isotope": "87Sr", "quadrupole_coupling_size_MHz": 41.2, "highest_NQR_line_MHz": 6.86}, "Gd": {"Vzz_1e21_V_per_m2": 15.6, "asymmetry": 0.78, "isotope": "155Gd", "quadrupole_coupling_size_MHz": 479, "highest_NQR_line_MHz": 263}, "O1": {"Vzz_1e21_V_per_m2": -1.97, "asymmetry": 0.25, "Vzz_axis": "at 51° to its shortest bond (to Gd)", "isotope": "17O", "quadrupole_coupling_size_MHz": 1.22, "highest_NQR_line_MHz": 0.362}, "O2": {"Vzz_1e21_V_per_m2": 7.97, "asymmetry": 0.09, "Vzz_axis": "towards a neighbouring Gd", "isotope": "17O", "quadrupole_coupling_size_MHz": 4.93, "highest_NQR_line_MHz": 1.48}}}, "structure": {"cell": {"a": 6.186, "b": 10.09, "c": 3.607}, "sites": [["Sr", "4g", 0.0685, 0.3221, 0], ["Gd", "2b", 0, 0, 0.5], ["O", "4g", 0.2278, 0.0477, 0], ["O", "4h", 0.1432, 0.8018, 0.5]], "relaxed_in": "r²SCAN", "starting_structure": "a guess, made by putting other elements into another crystal's structure, and relaxing or resizing it with learned potentials"}, "ground_state": {"method": "r²SCAN", "program": "dft", "energy_above_hull_meV_per_atom": 80, "magnetic_order": "ferromagnetic"}, "notes_on_the_results": {"notes": ["By Löwdin's projections, O1's p orbital along the axis of Vzz holds 1.67 electrons, and the two across it 1.63 each on average; O2's p orbital along the axis of Vzz holds 1.44 electrons, and the two across it 1.70 each on average. These counts move charge from anions to cations, so they compare only between sites with like neighbours, and to about 0.03 electron. In our tests such counts followed large changes of a gradient, but not always those of about 10%.", "At Sr and Gd, a coarser mesh of k-points may change the gradient by up to a quarter, or by 0.04 × 10²¹ V/m² where it is small."]}, "run_times": {"this_property": ["r²SCAN single point with electric field gradients, 2 runs (14 atoms, spin-polarised): 29 s (384 k-points) and 55 s (840 k-points) on 16 vCPUs (AMD EPYC).", "r²SCAN single point (14 atoms, 448 k-points, spin-polarised): 45 s on 16 vCPUs (AMD EPYC).", "Together these used 34 vCPU-minutes."]}}